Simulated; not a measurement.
{"formula": "PbB2O3F2", "space_group": "P31m", "property": "phonon spectrum", "method": {"name": "harmonic phonons by finite displacements in r²SCAN", "program": "The DFT code for the forces and phonopy 4.13 for the interpolation, with our own scripts for the force constants and sums", "known_error": "In our tests of r²SCAN on insulators without moments, the highest optical frequency at Γ, without any longitudinal shift, was typically 1.3% from the measured one (91 crystals) and the entropy at 298 K 1.2% (62), with nine in ten within about 6 and 4%, but one soft polar mode was 30% too low."}, "notes": ["The force constants are from frozen waves at 13 distinct wavevectors, on a superlattice that is at least 18 Å across.", "The LO–TO splitting is from Born charges and ε∞ found by perturbation theory with r²SCAN.", "The optical frequencies at Γ are without the shift of the longitudinal modes.", "The sums over the modes are given whether or not the crystal survives to each temperature, and leave out anharmonicity and thermal expansion.", "An instability between the calculated wavevectors could be missed, as could a weak one to a uniform strain.", "The Debye temperature is that of a Debye spectrum with the same mean frequency, and can lie far from the usual one, which rests on the sound waves.", "The dispersion's lines are in the reciprocal axes of the conventional cell, and run from Γ up to the wave that doubles the primitive cell. A point with * is interpolated, which is least sure for the lowest branches, and can make a real mode imaginary. At ζ = 0 the longitudinal modes have their shift for that direction.", "The vibrations are calculated without spin–orbit coupling, which can shift them with such heavy atoms.", "The remaining notes are on the crystal's structure and ground state.", "The gap in r²SCAN is typically 20 to 30% too narrow, by our tests.", "With spin–orbit coupling a gap in r²SCAN is usually too narrow, so it needn't be nearer the real one than the gap without."], "structure": {"cell": {"a": 4.527, "c": 4.716}, "sites": [["Pb", "1a", 0, 0, 0], ["B", "2b", "1/3", "2/3", 0.4364], ["O", "3c", 0.3998, 0, 0.3381], ["F", "2b", "1/3", "2/3", 0.7451]], "relaxed_in": "r²SCAN", "starting_structure": "a calculated one from the Open Quantum Materials Database"}, "values": {"has_imaginary_modes": false, "highest_frequency_cm-1": 1160, "optical_frequencies_at_gamma_cm-1": [101, 101, 139, 216, 216, 326, 326, 384, 451, 513, 513, 701, 735, 735, 794, 939, 939, 949, 996, 996, 1007], "highest_longitudinal_frequency_at_gamma_cm-1": 1143, "frequencies_at_zone_boundary_cm-1": {"A": [51, 51, 100, 112, 112, 205, 209, 209, 316, 316, 376, 441, 513, 513, 704, 737, 737, 813, 939, 939, 999, 999, 1004, 1120], "M": [63, 72, 93, 120, 168, 197, 239, 266, 334, 347, 412, 444, 559, 580, 625, 637, 688, 810, 908, 910, 943, 1042, 1078, 1160], "L": [63, 71, 81, 138, 167, 189, 238, 273, 326, 337, 416, 442, 558, 591, 624, 627, 695, 817, 919, 930, 949, 1045, 1077, 1125]}, "dispersion_cm-1": {"(ζ, 0, 0)": {"ζ = 0": [0, 0, 0, 101, 139, 166, 216, 220, 326, 326, 384, 451, 513, 515, 701, 735, 754, 794, 939, 949, 974, 996, 1007, 1143], "ζ = 1/8*": [26, 36, 59, 113, 136, 183, 214, 224, 325, 330, 387, 437, 518, 526, 694, 721, 751, 797, 935, 939, 961, 989, 1042, 1144], "ζ = 1/4": [48, 53, 89, 124, 150, 198, 231, 233, 322, 346, 395, 416, 531, 547, 677, 688, 733, 802, 920, 924, 946, 1013, 1070, 1148], "ζ = 3/8*": [60, 64, 94, 122, 164, 198, 237, 258, 324, 360, 401, 427, 551, 563, 646, 658, 703, 807, 910, 914, 943, 1033, 1080, 1156], "ζ = 1/2": [63, 72, 93, 120, 168, 197, 239, 266, 334, 347, 412, 444, 559, 580, 625, 637, 688, 810, 908, 910, 943, 1042, 1078, 1160]}, "(ζ, ζ, 0)": {"ζ = 0": [0, 0, 0, 101, 139, 166, 216, 220, 326, 326, 384, 451, 513, 515, 701, 735, 754, 794, 939, 949, 974, 996, 1007, 1143], "ζ = 1/6*": [54, 58, 91, 134, 159, 198, 220, 249, 321, 350, 406, 408, 539, 549, 669, 672, 739, 799, 909, 924, 941, 1021, 1088, 1142], "ζ = 1/4": [69, 70, 91, 138, 171, 198, 244, 266, 308, 379, 405, 428, 536, 579, 628, 648, 729, 782, 898, 913, 934, 1058, 1107, 1129], "ζ = 1/3*": [75, 82, 82, 150, 150, 211, 265, 277, 277, 407, 407, 435, 504, 612, 625, 625, 749, 749, 903, 903, 931, 1098, 1105, 1105], "ζ = 1/2": [63, 72, 93, 120, 168, 197, 239, 266, 334, 347, 412, 444, 559, 580, 625, 637, 688, 810, 908, 910, 943, 1042, 1078, 1160]}, "(0, 0, ζ)": {"ζ = 0": [0, 0, 0, 101, 101, 213, 216, 216, 326, 326, 391, 451, 513, 513, 701, 735, 735, 794, 939, 939, 996, 996, 1007, 1119], "ζ = 1/8*": [21, 21, 36, 102, 102, 212, 215, 215, 325, 325, 388, 449, 513, 513, 702, 735, 735, 797, 939, 939, 997, 997, 1007, 1119], "ζ = 1/4": [38, 38, 68, 106, 106, 210, 212, 212, 322, 322, 383, 446, 513, 513, 703, 736, 736, 804, 939, 939, 998, 998, 1006, 1120], "ζ = 3/8*": [48, 48, 91, 110, 110, 207, 210, 210, 318, 318, 378, 442, 513, 513, 703, 736, 736, 810, 939, 939, 999, 999, 1005, 1120], "ζ = 1/2": [51, 51, 100, 112, 112, 205, 209, 209, 316, 316, 376, 441, 513, 513, 704, 737, 737, 813, 939, 939, 999, 999, 1004, 1120]}}, "density_of_states": {"bin_width_cm-1": 100, "percent_of_modes": [12, 12, 9, 10, 6, 8, 8, 6, 3, 13, 8, 4]}, "mean_frequency_cm-1": 527, "mean_frequency_by_element_cm-1": {"Pb": 78, "B": 847, "O": 578, "F": 356}, "debye_temperature_of_the_mean_frequency_K": 1012, "widest_gap_cm-1": 77, "branch_groups": [{"branches": 12, "range_cm-1": [0, 451], "kinetic_energy_percent": {"F": 39, "O": 30, "Pb": 25}}, {"branches": 6, "range_cm-1": [504, 819], "kinetic_energy_percent": {"O": 56, "B": 23, "F": 21}}, {"branches": 6, "range_cm-1": [896, 1160], "kinetic_energy_percent": {"B": 65, "O": 34}}], "zero_point_energy_meV_per_atom": 98.1, "vibrational_free_energy_meV_per_atom": {"50 K": 98, "100 K": 96, "200 K": 88, "298 K": 74, "600 K": 2, "1000 K": -144}, "vibrational_entropy_J_per_K_mol_atoms": {"50 K": 1.7, "100 K": 4.9, "200 K": 10.9, "298 K": 16.2, "600 K": 29.0, "1000 K": 40.5}, "isochoric_heat_capacity_J_per_K_mol_atoms": {"50 K": 3.0, "100 K": 6.4, "200 K": 11.4, "298 K": 15.2, "600 K": 21.1, "1000 K": 23.4}, "isochoric_specific_heat_at_298_K_J_per_g_K": 0.386, "mean_on_site_force_constant_N_per_m": {"Pb": 105, "B": 502, "O": 396, "F": 184}, "rms_displacement_along_one_axis_at_298_K_Å": {"Pb": 0.089, "B": 0.072, "O": 0.08, "F": 0.091}, "rms_displacement_along_one_axis_at_0_K_Å": {"Pb": 0.034, "B": 0.05, "O": 0.052, "F": 0.058}, "rms_displacement_by_axis_at_298_K_Å": {"Pb": {"c": 0.088, "perpendicular to c": 0.089}, "B": {"c": 0.083, "perpendicular to c": 0.066}, "O": {"c": 0.098, "perpendicular to c": 0.069}, "F": {"c": 0.085, "perpendicular to c": 0.094}}}, "ground_state": {"method": "r²SCAN", "program": "dft", "energy_above_hull_meV_per_atom": 0, "magnetic_order": "none"}, "notes_on_the_results": {"notes": ["The zone's boundary is listed only where a wave doubles the cell. The softest mode there has 90% of its kinetic energy on Pb, and moves the atoms mostly perpendicular to c. Pb moves furthest."]}, "run_times": {"this_property": ["r²SCAN single point, 42 runs: from 8 s (8 atoms, 192 k-points) to 25 s (16 atoms, 96 k-points) on 4 vCPUs (AMD EPYC), summing to 12 min.", "r²SCAN single point, 118 runs (32 atoms, 48 k-points): 9 to 24 s each on 16 vCPUs (AMD EPYC), summing to 26 min.", "r²SCAN DFPT permittivity and Born charges with their ground state (8 atoms, 5×5×5 k-mesh, further k-points of its own for the field's response): 6 s on 4 vCPUs (Intel Xeon 6975P-C).", "phonopy, phonon spectrum and thermal properties from given force constants (8 atoms): 4 s on 4 vCPUs (AMD EPYC).", "phonopy, phonon density of states from given force constants (8 atoms): 3 s on 4 vCPUs (AMD EPYC).", "phonopy, phonon dispersion from given force constants (8 atoms): 2 s on 4 vCPUs (AMD EPYC).", "Together these used 7.8 vCPU-hours."]}}